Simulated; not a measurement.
{"formula": "HfTi2Ni4As4", "space_group": "Pm", "property": "relaxed structure and formation energy", "method": {"name": "r²SCAN", "program": "dft", "known_error": "On compounds other than oxides and halides in our tests, it missed measured formation enthalpies by 0.06 eV per atom and volumes by 1.6% on average. Its competing phases and elements may have used any of our builds. Put on one zero, their energies agreed within 0.13 meV per atom in nine of ten, but about one magnetic run in fifty ended in another state."}, "notes": ["A learned potential took the relaxation's first steps, and DFT finished it. No distortion of lower symmetry was looked for, except any that an order of spins or orbitals brings, so the crystal may be unstable against one.", "The values with spin–orbit coupling rest on a further run, with no atom moved. All the others leave it out.", "The hull is built from a list of measured and predicted phases of these elements, in the same method. Most of those were relaxed by a learned potential and then loosely by DFT, which in a few left the potential's cell as it was.", "In our tests the cohesive energies of 22 transition metals missed by 0.4 eV per atom on average, and a compound carries its elements' errors in proportion.", "The states at the Fermi level are averaged over about 0.1 eV.", "A label such as Ti1 counts that element's sites, in the structure's order.", "Our list of phases has no other structure of this formula, so none was compared."], "structure": {"cell": {"a": 6.206, "b": 3.721, "c": 7.096, "beta": 90.11}, "sites": [["Hf", "1a", 0, 0, 0], ["Ti", "1b", 0.0615, 0.5, 0.3761], ["Ti", "1b", 0.5503, 0.5, 0.5032], ["Ni", "1a", 0.3824, 0, 0.2493], ["Ni", "1a", 0.8954, 0, 0.629], ["Ni", "1b", 0.1505, 0.5, 0.7457], ["Ni", "1b", 0.6753, 0.5, 0.1292], ["As", "1a", 0.2786, 0, 0.5778], ["As", "1a", 0.7663, 0, 0.3195], ["As", "1b", 0.3021, 0.5, 0.0613], ["As", "1b", 0.7547, 0.5, 0.8048]], "relaxed_in": "r²SCAN", "before_relaxation": {"source": "a calculated one from the Open Quantum Materials Database", "space_group": "Pm", "cell": {"a": 6.218, "b": 3.742, "c": 7.175, "beta": 90.08}, "sites": [["Hf", "1a", 0, 0, 0], ["Ti", "1b", 0.0657, 0.5, 0.3763], ["Ti", "1b", 0.5547, 0.5, 0.5021], ["Ni", "1a", 0.3837, 0, 0.2501], ["Ni", "1a", 0.8968, 0, 0.6293], ["Ni", "1b", 0.154, 0.5, 0.7465], ["Ni", "1b", 0.6768, 0.5, 0.1294], ["As", "1a", 0.2835, 0, 0.5783], ["As", "1a", 0.7706, 0, 0.3197], ["As", "1b", 0.3024, 0.5, 0.0614], ["As", "1b", 0.753, 0.5, 0.8051]]}}, "values": {"formation_energy_eV_per_atom": -0.776, "energy_above_hull_meV_per_atom": 0, "cohesive_energy_eV_per_atom": 4.94, "band_gap_eV": 0.0, "states_at_fermi_level_per_eV_per_atom": 0.21, "unenhanced_sommerfeld_coefficient_mJ_per_K2_per_mol_of_atoms": 0.49, "density_g_per_cm3": 8.19, "volume_Å3_per_atom": 14.9, "magnetic_order": "none", "formation_energy_with_spin_orbit_eV_per_atom": -0.775, "band_gap_with_spin_orbit_eV": 0.0, "states_at_fermi_level_with_spin_orbit_per_eV_per_atom": 0.2, "dimensions_of_bonding": 3, "is_polar": true, "nearest_neighbours_Å": {"Ni–As": 2.34, "Ti–As": 2.49, "Hf–As": 2.68}, "neighbours": {"Hf": "5 As (2 at 2.68, 1 at 2.69 and 2 at 2.77 Å), 6 Ni at 2.71 to 2.96 Å and 2 Ti at 3.28 Å [1 more As at 3.46 Å]", "Ti1": "5 As (2 at 2.64, 1 at 2.69 and 2 at 2.71 Å), 6 Ni at 2.68 to 2.97 Å, 2 Ti at 3.16 and 3.30 Å and 2 Hf at 3.28 Å [1 more As at 3.59 Å]", "Ti2": "5 As (1 at 2.49, 2 at 2.57 and 2 at 2.64 Å), 6 Ni at 2.77 to 3.02 Å and 2 Ti at 3.16 and 3.30 Å [1 more As at 3.49 Å]", "Ni1 and Ni2": "4 As at 2.34 to 2.43 Å, 2 Ni at 2.58 to 2.74 Å, 4 Ti at 2.78 to 2.97 Å and 1 Hf at 2.71 to 2.96 Å [NiAs₄ tetrahedron, angles 94 to 119°]", "Ni3": "4 As (2 at 2.35, 1 at 2.43 and 1 at 2.49 Å), 2 Ni at 2.58 Å, 2 Ti at 2.68 and 3.02 Å and 2 Hf at 2.76 Å [NiAs₄ tetrahedron, angles 103 to 115°]", "Ni4": "4 As (2 at 2.36 and 2 at 2.37 Å), 2 Ni at 2.74 Å, 2 Ti at 2.77 and 2.97 Å and 2 Hf at 2.89 Å", "As1": "4 Ni (2 at 2.35, 1 at 2.41 and 1 at 2.42 Å) and 4 Ti (2 at 2.57 and 2 at 2.71 Å)", "As2": "4 Ni (1 at 2.34, 2 at 2.37 and 1 at 2.43 Å), 4 Ti at 2.64 Å and 1 Hf at 2.69 Å", "As3": "4 Ni (2 at 2.34, 1 at 2.36 and 1 at 2.43 Å), 2 Hf at 2.68 Å and 1 Ti at 2.69 Å", "As4": "4 Ni (1 at 2.36, 2 at 2.41 and 1 at 2.49 Å), 1 Ti at 2.49 Å and 2 Hf at 2.77 Å"}, "shortest_distances_of_other_pairs_Å": {"Hf–Hf": 3.72}, "lowest_mixture_of_other_formulas": [{"formula": "Ti3Ni4As4", "space_group": "Pm", "share_of_atoms": 0.5, "formation_energy_eV_per_atom": -0.76, "structure_is_from": "OQMD"}, {"formula": "Hf2TiNi4As4", "space_group": "Pm", "share_of_atoms": 0.5, "formation_energy_eV_per_atom": -0.787, "structure_is_from": "OQMD"}], "energy_above_that_mixture_meV_per_atom": -2}, "notes_on_the_results": {"notes": ["Through its 5 As, Hf shares edges with 2 Hf, 2 Ti and 6 Ni, and corners with 4 Ti and 8 Ni. Through its 5 As, Ti1 shares edges with 2 Hf, 4 Ti and 6 Ni, and corners with 4 Ti (Ti–As–Ti 136 to 141°) and 8 Ni. Through its 5 As, Ti2 shares edges with 4 Ti and 6 Ni, and corners with 4 Hf, 4 Ti (Ti–As–Ti 136 to 141°) and 8 Ni. Through their 4 As, Ni1 and Ni2 each share edges with 1 Hf, 4 Ti and 2 Ni, and corners with 3 Hf, 2 Ti and 8 Ni (Ni–As–Ni 101 to 128°). Through its 4 As, Ni3 shares edges with 2 Hf, 2 Ti and 2 Ni, and corners with 6 Ti and 8 Ni (Ni–As–Ni 105 to 127°). Through its 4 As, Ni4 shares edges with 2 Hf, 2 Ti and 2 Ni, and corners with 2 Hf, 6 Ti and 8 Ni (Ni–As–Ni 104 to 128°).", "The formation energy is relative to hcp Hf, ω-Ti (lower in r²SCAN than its usual form), ferromagnetic fcc Ni and black As (not its usual form).", "The relaxed crystal is itself among the listed phases, one from OQMD.", "No lower state came from starting with parallel or opposed spins.", "It has no gap, as the valence and conduction bands overlap, by at least 0.27 eV.", "With spin–orbit coupling it has no gap, as the valence and conduction bands overlap by at least 0.25 eV. Without it there is none, as they overlap by at least 0.27 eV. The two overlaps come from different k-points, so a change in them needn't all be the coupling's."]}, "run_times": {"relaxation_and_ground_state": ["The learned potential PET-OMat, first guess at the structure, which DFT may not use (11 atoms): 8 s on 4 vCPUs (AMD EPYC).", "r²SCAN single point, 4 runs (11 atoms): from 25 s (210 k-points, light settings) to 31 s (60 k-points, spin-polarised) on 4 vCPUs (AMD EPYC), summing to 1.8 min.", "r²SCAN single point, 9 runs: from 16 s (11 atoms, 210 k-points, spin-polarised, light settings) to 52 s (22 atoms, 112 k-points, spin-polarised, light settings) on 16 vCPUs (AMD EPYC), summing to 4.7 min.", "r²SCAN relaxation (11 atoms, 216 k-points, 5 steps): 21 s on 16 vCPUs (AMD EPYC).", "r²SCAN single point with band energies, 2 runs (11 atoms, 280 k-points): 34 s (bands at 378 k-points) and 82 s (bands at 1,245 k-points) on 16 vCPUs (AMD EPYC).", "r²SCAN single point with band energies (11 atoms, 280 k-points, bands at 15 k-points): 41 s on 4 vCPUs (AMD EPYC).", "r²SCAN single point with density of states (11 atoms, 108 k-points, 864-point k-mesh for the density of states): 18 s on 16 vCPUs (AMD EPYC).", "r²SCAN+SOC single point with density of states (11 atoms, 108 k-points, 864-point k-mesh for the density of states): 75 s on 16 vCPUs (AMD EPYC).", "r²SCAN+SOC single point with band energies (11 atoms, 108 k-points, bands at 15 k-points): 30 s on 16 vCPUs (AMD EPYC).", "Together these used 2.6 vCPU-hours."]}}